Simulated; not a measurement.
{"formula": "Ta9VO25", "space_group": "I-4", "property": "doping limits", "method": {"name": "r²SCAN supercells of the charged native defects, at one k-point, corrected for their size, and set against HSE06's band edges", "program": "VASP 6.6.1, with our DFT code for the band edges and the permittivity, and pydefect 0.10.1 for the correction", "known_error": "Where two crystals' limits differed by 0.75 eV or more, the one with the lower value had reached the higher measured carrier density in 26 of 26 p-type pairs, mostly against three oxides, and 36 of 47 n-type ones, and in wide gaps the limits can be too hopeful by 0.7 eV or more."}, "notes": ["A limit is the Fermi level at which the first of these native defects costs nothing, and says nothing of whether a dopant dissolves or is shallow.", "The remaining notes are on the crystal's structure and ground state.", "In our tests on thirteen oxides of pentavalent V, the gap in r²SCAN was from 13% narrower than the measured one to 30% wider, and more often wider."], "values": {"host_band_gap_eV": 4.05, "p_type_limit_above_valence_band_eV": 1.61, "n_type_limit_below_conduction_band_eV": null, "growth_for_these_limits": "the best for each doping", "are_only_lower_bounds": true}, "structure": {"cell": {"a": 15.734, "c": 3.828}, "sites": [["Ta", "2a", 0, 0, 0], ["Ta", "8g", 0.1033, 0.2201, 0.9984], ["Ta", "8g", 0.1184, 0.6764, 0.997], ["V", "2c", 0, 0.5, 0.25], ["O", "2b", 0, 0, 0.5], ["O", "8g", 0.0114, 0.7211, 0.9954], ["O", "8g", 0.052, 0.1157, 0], ["O", "8g", 0.0563, 0.4275, 0.4885], ["O", "8g", 0.1128, 0.2524, 0.4975], ["O", "8g", 0.1475, 0.6585, 0.5024], ["O", "8g", 0.1767, 0.7833, 0.0066]], "relaxed_in": "r²SCAN", "starting_structure": "a calculated one from the Materials Project"}, "ground_state": {"method": "r²SCAN", "program": "our DFT code", "energy_above_hull_meV_per_atom": 0, "magnetic_order": "none"}, "notes_on_the_results": {"notes": ["The limits are from vacancies of Ta, V and O; the vacancy of a whole VO₄ ion; interstitial Ta, V and O; the antisites O on Ta, O on V, Ta on O and V on O. Of the sites of O, only three were calculated. Net charges are in brackets, with any spin. With its electrons paired, each is taken at its usual charges, or, if it has none, at growing charges of both signs, up to one that is too great for it, and beyond 4 only as far as its ions' full charges lead. Unpaired electrons are tried where one of those states has a level for them. A listed state needn't be the defect's stable one anywhere in the gap, and at a high charge may include carriers that the host traps beside it. No molecular ion was calculated as an interstitial. The supercell has 105 atoms, and its images lie 11.5 Å apart. There, at one mean-value k-point, away from Γ, VASP relaxed 137 defect structures with PBEsol, and then, with r²SCAN, each defect's best at each charge that it held. A relaxation stops, often at its first step in the second functional, once it is predicted to gain under 4 meV more in the first or 8 meV in the second, and that gain is counted. One that runs out of steps may have up to 50 meV left. The size correction (after Kumagai and Oba) uses a static permittivity of 35 to 55 by axis.", "Aligned by the mean electrostatic potential, HSE06's valence-band top lies 0.70 eV below r²SCAN's, and its conduction-band bottom 0.35 eV above r²SCAN's, whose gap is 3.00 eV with the supercell's settings. These values leave out spin–orbit coupling, which hardly changes the ground state's gap. HSE06 can make a gap this wide too narrow, and both limits too hopeful. In our tests the limits were up to 0.7 eV too hopeful in main-group oxides and nitrides, and the gaps fell shortest in salts, while those of titanates and a tantalate were about right. The chemical potentials are bounded by the crystal's competing phases, calculated in our DFT code with r²SCAN at 0 K, and by O₂ at 1000 K and 1 bar, with free energies from CODATA and the NIST-JANAF tables. Any lower form of its own formula is ignored.", "p-type limit: 1.61 eV, counted from the valence-band top into the gap. With the Fermi level there, the VO₄ vacancy (3+) costs nothing. This is in the growth that favours p-type doping most, with chemical potentials, counted from the elements at 0 K, of −8.12 eV for Ta, −6.22 eV for V and −1.10 eV for O, in equilibrium with O₂ gas at 1000 K and 1 bar and solid TaVO₅ from the Materials Project.", "In that growth, with the Fermi level at the valence-band top, the formation energies, in the order in which the donors would pin it, are −4.82 eV for the VO₄ vacancy (3+), −10.51 eV for Ta on O (7+), −9.00 eV for V on O (6+, spin 1/2), −7.49 eV for interstitial Ta (5+), −10.01 eV for V on O (7+), −2.82 eV for the O vacancy (2+), −7.04 eV for V on O (5+, spin 1), −5.16 eV for interstitial V (4+, spin 1/2), −6.30 eV for interstitial V (5+), −5.71 eV for Ta on O (6+, spin 1/2), −3.54 eV for Ta on O (5+), −2.74 eV for V on O (4+, spin 3/2), −0.69 eV for Ta on O (4+, spin 1/2), 0.00 eV for V on O (3+, spin 1), 2.86 eV for Ta on O (3+), 3.27 eV for V on O (2+, spin 3/2), 5.70 eV for O on Ta (3+, spin 1), 6.04 eV for O on V (2+, spin 1/2), 9.65 eV for O on Ta (2+, spin 1/2), 7.53 eV for V on O (+), 7.82 eV for O on V (+, spin 1), 10.09 eV for Ta on O (+) and 10.72 eV for O on Ta (+, spin 2). Around the VO₄ vacancy (3+), its 4 nearest Ta (at first 3.48 Å away) move about 0.2 Å outwards, and its 2 nearest V (at first 3.83 Å away) move by under 0.05 Å on average, counted from where the ion's middle was.", "n-type limit: not settled, since a calculation gave no energy for interstitial O (2−), which might pin first. The structures that did settle put it at −0.13 eV or more, counted from the conduction-band bottom into the gap. Only with the Fermi level at that value would the Ta vacancy (5−) cost nothing. This is with chemical potentials, counted from the elements at 0 K, of −4.32 eV for Ta, −2.95 eV for V and −2.60 eV for O, in equilibrium with solid Ta₂O₅ (structure by analogy) and solid TaVO₄ from the Materials Project. The limit depends on how stable solid Ta₂O₅ really is, for which only a predicted structure was used.", "In that growth, with the Fermi level at the conduction-band bottom, the formation energies, in the order in which the acceptors would pin it, are 0.66 eV for the Ta vacancy (5−), 1.29 eV for the V vacancy (5−), 3.15 eV for the Ta vacancy (4−, spin 1/2), 4.42 eV for O on V (5−), 3.87 eV for the V vacancy (4−, spin 1/2), 5.75 eV for O on Ta (5−), 6.03 eV for O on V (4−, spin 1/2), 6.06 eV for O on Ta (4−, spin 1/2), 7.35 eV for O on Ta (3−), 7.98 eV for O on V (3−), 8.92 eV for O on Ta (2−, spin 1/2), 9.07 eV for O on V (2−, spin 1/2), 11.38 eV for O on V (−) and 11.70 eV for O on Ta (−). Around the Ta vacancy (5−), its 5 nearest O (at first 1.83 to 2.02 Å away) move about 0.1 Å outwards.", "O on V (3+) is left out, since it doesn't hold that charge here, and takes electrons from the valence band or from distant atoms. Ta on O (2+), O on Ta (7−), O on Ta (6−), O on V (7−), O on V (6−), Ta on O (−) and V on O (−) are left out, since each doesn't hold that charge here, and gives electrons to the conduction band or to distant atoms. Whether a defect holds a charge was tested only in PBEsol or r²SCAN, so a state that is left out might be held with the Fermi level between r²SCAN's band edge and HSE06's. V on Ta wasn't calculated, being neutral at the ions' usual charges. But such an added ion may take another charge, so a limit may be too hopeful. One of the runs for each of O on Ta (3+, spin 1) and O on Ta (7−) gave no usable energy, so a cheaper form may have been missed."]}, "run_times": {"this_property": ["Our DFT code, r²SCAN single point (35 atoms, 24 k-points): 26 s on 4 vCPUs (AMD EPYC).", "Our DFT code, HSE06 single point with band energies (35 atoms, 24 k-points, bands at 3 k-points): 5.2 min on 16 vCPUs (AMD EPYC).", "Our DFT code, r²SCAN single point with band energies (35 atoms, 40 k-points, bands at 4 k-points): 15 s on 16 vCPUs (AMD EPYC).", "Our DFT code, r²SCAN DFPT Γ-point phonons, permittivity and Born charges with their ground state (35 atoms, 24 k-points, further k-points of its own for the field's response): 2.6 min on 16 vCPUs (AMD EPYC).", "Our DFT code, r²SCAN DFPT Γ-point phonons with their ground state (35 atoms, 80 k-points): 4.8 min on 16 vCPUs (AMD EPYC).", "pydefect, finite-size charge corrections, 185 runs: 2 to 4 s each on 4 vCPUs, summing to 7.2 min.", "Its runs, timed or not, include those on the perfect crystal, and any on an element, but not those behind its hull of competing phases."]}}